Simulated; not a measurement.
{"formula": "BN", "space_group": "P6_3/mmc", "property": "infrared spectrum", "method": {"name": "r²SCAN+rVV10, from the harmonic vibrations at Γ and the Born charges, with the response to a field in r²SCAN", "program": "dft", "known_error": "In our tests of r²SCAN on 200 measured infrared and Raman lines of 41 crystals, half of the frequencies were within 1.6% and nine in ten within 7%, soft ones worst, but no intensity was compared with a measurement."}, "notes": ["Only a few kinds of bond are examined in naming a mode's motion, so it may also stretch others.", "The lines are at their harmonic, transverse frequencies. Stability away from Γ wasn't calculated. Intensities are areas, averaged over directions and for a mole of the formula as it's written. A relative one has the largest as 100, and is null where symmetry forbids the line. Brackets give the direction of the field that is absorbed. Only the main shares of the kinetic energy are given.", "The remaining notes are on the crystal's structure and ground state.", "A crystal with this formula and space group has been made, but this one began from another, predicted structure, and needn't have the same arrangement of atoms.", "The gap in r²SCAN+rVV10 is typically 20 to 30% too narrow, by our tests."], "values": {"infrared_active_lines": 2, "strongest_line_cm-1": 1374, "its_intensity_km_per_mol": 2375, "total_intensity_km_per_mol": 2457, "highest_polar_longitudinal_frequency_cm-1": 1620, "lines": [{"frequency_cm-1": 42, "symmetry": "E2g", "relative_intensity": null, "raman_active": true, "kinetic_energy": "N 56%, B 44%"}, {"frequency_cm-1": 130, "symmetry": "B1g", "relative_intensity": null, "raman_active": false, "kinetic_energy": "N 57%, B 43%"}, {"frequency_cm-1": 772, "symmetry": "A2u (∥ c)", "relative_intensity": 3, "raman_active": false, "kinetic_energy": "B 56%, N 44%"}, {"frequency_cm-1": 820, "symmetry": "B1g", "relative_intensity": null, "raman_active": false, "kinetic_energy": "B 57%, N 43%"}, {"frequency_cm-1": 1374, "symmetry": "E1u (⊥ c)", "relative_intensity": 100, "raman_active": false, "kinetic_energy": "B 56%, N 44%", "motion": "stretches B–N"}, {"frequency_cm-1": 1376, "symmetry": "E2g", "relative_intensity": null, "raman_active": true, "kinetic_energy": "B 56%, N 44%", "motion": "stretches B–N"}]}, "measured": ["Measured on BN (cubic, F-43m): zone-centre LO phonon 1305 cm⁻¹ (polycrystal, Raman scattering).", "Measured on BN (cubic, F-43m): zone-centre LO phonon 1304 cm⁻¹ (polycrystal, 300 K, Raman)."], "structure": {"cell": {"a": 2.5, "c": 6.587}, "sites": [["B", "2b", 0, 0, 0.25], ["N", "2c", "1/3", "2/3", 0.25]], "relaxed_in": "r²SCAN+rVV10", "starting_structure": "a calculated one from the Alexandria database"}, "ground_state": {"method": "r²SCAN+rVV10", "program": "dft", "energy_above_hull_meV_per_atom": 0, "magnetic_order": "none"}, "notes_on_the_results": {"notes": ["By symmetry, the optical modes are 2E2g, seen in Raman spectra alone; A2u + E1u, seen in infrared spectra alone; and 2B1g, seen in neither.", "The Born charges, as means over directions and each element's atoms, are 2.06 for B and −2.06 for N. A line's dipole needn't follow from the mean Born charges, since their principal values run from 0.72 to 2.73 for B and from −2.73 to −0.72 for N."]}, "run_times": {"this_property": ["r²SCAN+rVV10 finite-difference Γ-point phonons with their ground state (4 atoms, 324 k-points): 14 s on 4 vCPUs (AMD EPYC).", "r²SCAN DFPT permittivity and Born charges with their ground state (4 atoms, 324 k-points, further k-points of its own for the field's response): 8 s on 4 vCPUs (AMD EPYC).", "Together these used 88 vCPU-seconds."]}}